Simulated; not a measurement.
{"formula": "La7AsS5", "space_group": "Cmcm", "property": "Bader charges", "method": {"name": "r²SCAN+rVV10, with Bader's analysis of the density", "program": "our DFT code", "known_error": "In our tests on over 100 crystals, our DFT code's and VASP's mean charges of an element differed by 0.01 e in the median, and by about 0.3 e at most, in perchlorates, where our DFT code's match a calculation with all the electrons."}, "notes": ["Sites are numbered by element in the order of the structure's list, and are given only where an element's atoms differ by 0.05 e or more.", "A Bader charge is not an oxidation state: in a salt it's usually smaller, and in an alloy it also counts how the atoms share the space.", "Our own script averages the atoms' charges, and gives any maximum of the density on a bond between two like atoms of a non-metal or metalloid to those atoms.", "Electrons between the atoms, as in an electride, count as an atom's unless the density has a maximum there."], "structure": {"cell": {"a": 4.153, "b": 13.723, "c": 24.184}, "sites": [["La", "4c", 0, 0.4694, 0.25], ["La", "8f", 0, 0.0928, 0.6138], ["La", "8f", 0, 0.1886, 0.1824], ["La", "8f", 0, 0.3626, 0.5363], ["As", "4c", 0, 0.8119, 0.25], ["S", "4a", 0, 0, 0], ["S", "8f", 0, 0.2726, 0.0731], ["S", "8f", 0, 0.4503, 0.6427]], "relaxed_in": "r²SCAN+rVV10", "starting_structure": "a calculated one from the Alexandria database"}, "values": {"mean_charges_e": {"La": 1.39, "As": -1.89, "S": -1.57}, "charges_of_unlike_sites_e": {"La1": 1.24, "La2": 1.47, "La3": 1.15, "La4": 1.62, "S1": -1.53, "S2": -1.58, "S3": -1.58}, "mean_basin_volumes_Å3": {"La": 24.5, "As": 34.3, "S": 27.7}}, "ground_state": {"method": "r²SCAN+rVV10", "program": "our DFT code", "energy_above_hull_meV_per_atom": 49, "magnetic_order": "none"}, "run_times": {"this_property": ["Our DFT code, r²SCAN+rVV10 single point with Bader charges (26 atoms, 160 k-points): 1.9 min on 16 vCPUs (Intel Xeon)."]}}